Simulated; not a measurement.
{"series": "NH₃ splitting across the bonds of phosphosilicate glass with one P to eight Si", "what_changes": "the bond", "about": "These values are gathered from the members' own records, and the series may have further members that aren't given here. A pair of members is compared in the methods that have both. The methods disagree on it if two put it in opposite orders, each by more than any stated margin, and it's otherwise too close to tell if one is within that margin. Signs are counted likewise. A percentage is null where the mean size is within the margin. Agreement between methods doesn't show that they're right.", "quantities": [{"quantity": "the lowest top over the free gas, in eV", "methods_and_checks": ["Plane-wave PAW DFT in VASP 6.6.1, at Γ, in periodic amorphous cells with no surface, which a learned potential quenched or annealed and DFT relaxed. The learned potential PET-MAD searched the bonds, and r²SCAN+rVV10 repeated a few. The other methods are single points at its structures. A molecule H–Y splits across a bond M–X, to give M–Y and X–H. It reacts, with no second one to help it, and energies have no zero-point term. A top is a path's highest saddle, and its barrier counts from the lowest minimum found before it, inside the film. A lowest value is among the few bonds that DFT repeated, and a typical one is a mean over about three near the potential's median. Energies over the free gas include the strain of making room in a cell of fixed volume, which a surface would spare, and which can outweigh the bonds' own energies in a dense film or for a large molecule. At a metal, Y usually ends among several cations, of which M is only one and needn't be the nearest, so a film's different bonds can give much the same products. In a silicate X may have no second Si, so that the reaction there cuts no bridge between two Si. These reactions missed our thin check against measurements: the lowest energies of reaction were about 1.1 eV (530%) too low, the measured ones lay between our lowest and typical ones, and one of three orders was wrong. In small molecules all four functionals put such tops about 0.2 eV (15%) under CCSD(T)'s, so their agreement doesn't bound the error. A typical value is also unsure by about 0.2 eV (11 to 27%), from the choice of bonds. In films with a metal, a harder search moved values by up to 0.4 eV (about half their size), and a large molecule's typical ones by far more."], "members": [{"member": "P=O", "note": "M and X stay bonded.", "r²SCAN+rVV10": 0.88, "r²SCAN": 1.15, "rev-vdW-DF2": 0.82, "PBE0-D3(BJ)": 0.9}, {"member": "P–O", "note": "The path's stretches weren't all joined by saddles' own descents, so it may have a further hump.", "r²SCAN+rVV10": 1.0, "r²SCAN": 1.28, "rev-vdW-DF2": 0.92, "PBE0-D3(BJ)": 1.11}, {"member": "Si–O", "note": "The path's stretches weren't all joined by saddles' own descents, so it may have a further hump.", "r²SCAN+rVV10": 0.34, "r²SCAN": 0.59, "rev-vdW-DF2": 0.43, "PBE0-D3(BJ)": 0.35}], "agreement": {"margin": 0.1, "all methods": {"on_each_member's_sign": {"agree": 3, "disagree": 0}, "on_each_pair's_order": {"agree": 2, "disagree": 0, "too_close_to_tell": 1}}, "r²SCAN against r²SCAN+rVV10": {"on_each_member's_sign": {"agree": 3, "disagree": 0}, "on_each_pair's_order": {"agree": 3, "disagree": 0}, "mean_difference": 0.267, "mean_absolute_difference_as_percent_of_the_mean_size": 36.0, "mean_absolute_difference_in_changes_between_members_as_percent_of_their_mean_size": 4.5}, "rev-vdW-DF2 against r²SCAN+rVV10": {"on_each_member's_sign": {"agree": 3, "disagree": 0}, "on_each_pair's_order": {"agree": 2, "disagree": 0, "too_close_to_tell": 1}, "mean_difference": -0.0167, "mean_absolute_difference_as_percent_of_the_mean_size": 10.4, "mean_absolute_difference_in_changes_between_members_as_percent_of_their_mean_size": 25.8}, "PBE0-D3(BJ) against r²SCAN+rVV10": {"on_each_member's_sign": {"agree": 3, "disagree": 0}, "on_each_pair's_order": {"agree": 3, "disagree": 0}, "mean_difference": 0.0467, "mean_absolute_difference_as_percent_of_the_mean_size": 6.3, "mean_absolute_difference_in_changes_between_members_as_percent_of_their_mean_size": 15.2}}}, {"quantity": "the barrier at the bond with the lowest top, in eV", "methods_and_checks": ["Plane-wave PAW DFT in VASP 6.6.1, at Γ, in periodic amorphous cells with no surface, which a learned potential quenched or annealed and DFT relaxed. The learned potential PET-MAD searched the bonds, and r²SCAN+rVV10 repeated a few. The other methods are single points at its structures. A molecule H–Y splits across a bond M–X, to give M–Y and X–H. It reacts, with no second one to help it, and energies have no zero-point term. A top is a path's highest saddle, and its barrier counts from the lowest minimum found before it, inside the film. A lowest value is among the few bonds that DFT repeated, and a typical one is a mean over about three near the potential's median. Energies over the free gas include the strain of making room in a cell of fixed volume, which a surface would spare, and which can outweigh the bonds' own energies in a dense film or for a large molecule. At a metal, Y usually ends among several cations, of which M is only one and needn't be the nearest, so a film's different bonds can give much the same products. In a silicate X may have no second Si, so that the reaction there cuts no bridge between two Si. These reactions missed our thin check against measurements: the lowest energies of reaction were about 1.1 eV (530%) too low, the measured ones lay between our lowest and typical ones, and one of three orders was wrong. In small molecules all four functionals put such tops about 0.2 eV (15%) under CCSD(T)'s, so their agreement doesn't bound the error. A typical value is also unsure by about 0.2 eV (11 to 27%), from the choice of bonds. In films with a metal, a harder search moved values by up to 0.4 eV (about half their size), and a large molecule's typical ones by far more."], "members": [{"member": "P=O", "note": "M and X stay bonded.", "r²SCAN+rVV10": 1.81, "r²SCAN": 1.83, "rev-vdW-DF2": 1.64, "PBE0-D3(BJ)": 1.82}, {"member": "P–O", "note": "The path's stretches weren't all joined by saddles' own descents, so it may have a further hump.", "r²SCAN+rVV10": 1.39, "r²SCAN": 1.41, "rev-vdW-DF2": 1.17, "PBE0-D3(BJ)": 1.42}, {"member": "Si–O", "note": "The path's stretches weren't all joined by saddles' own descents, so it may have a further hump.", "r²SCAN+rVV10": 1.08, "r²SCAN": 1.08, "rev-vdW-DF2": 1.09, "PBE0-D3(BJ)": 1.07}], "agreement": {"margin": 0.1, "all methods": {"on_each_member's_sign": {"agree": 3, "disagree": 0}, "on_each_pair's_order": {"agree": 2, "disagree": 0, "too_close_to_tell": 1}}, "r²SCAN against r²SCAN+rVV10": {"on_each_member's_sign": {"agree": 3, "disagree": 0}, "on_each_pair's_order": {"agree": 3, "disagree": 0}, "mean_difference": 0.0133, "mean_absolute_difference_as_percent_of_the_mean_size": 0.9, "mean_absolute_difference_in_changes_between_members_as_percent_of_their_mean_size": 2.7}, "rev-vdW-DF2 against r²SCAN+rVV10": {"on_each_member's_sign": {"agree": 3, "disagree": 0}, "on_each_pair's_order": {"agree": 2, "disagree": 0, "too_close_to_tell": 1}, "mean_difference": -0.127, "mean_absolute_difference_as_percent_of_the_mean_size": 9.3, "mean_absolute_difference_in_changes_between_members_as_percent_of_their_mean_size": 31.5}, "PBE0-D3(BJ) against r²SCAN+rVV10": {"on_each_member's_sign": {"agree": 3, "disagree": 0}, "on_each_pair's_order": {"agree": 3, "disagree": 0}, "mean_difference": 0.01, "mean_absolute_difference_as_percent_of_the_mean_size": 1.2, "mean_absolute_difference_in_changes_between_members_as_percent_of_their_mean_size": 5.5}}}, {"quantity": "the lowest energy of reaction, in eV", "methods_and_checks": ["Plane-wave PAW DFT in VASP 6.6.1, at Γ, in periodic amorphous cells with no surface, which a learned potential quenched or annealed and DFT relaxed. The learned potential PET-MAD searched the bonds, and r²SCAN+rVV10 repeated a few. The other methods are single points at its structures. A molecule H–Y splits across a bond M–X, to give M–Y and X–H. It reacts, with no second one to help it, and energies have no zero-point term. A top is a path's highest saddle, and its barrier counts from the lowest minimum found before it, inside the film. A lowest value is among the few bonds that DFT repeated, and a typical one is a mean over about three near the potential's median. Energies over the free gas include the strain of making room in a cell of fixed volume, which a surface would spare, and which can outweigh the bonds' own energies in a dense film or for a large molecule. At a metal, Y usually ends among several cations, of which M is only one and needn't be the nearest, so a film's different bonds can give much the same products. In a silicate X may have no second Si, so that the reaction there cuts no bridge between two Si. These reactions missed our thin check against measurements: the lowest energies of reaction were about 1.1 eV (530%) too low, the measured ones lay between our lowest and typical ones, and one of three orders was wrong. In small molecules all four functionals put such tops about 0.2 eV (15%) under CCSD(T)'s, so their agreement doesn't bound the error. A typical value is also unsure by about 0.2 eV (11 to 27%), from the choice of bonds. In films with a metal, a harder search moved values by up to 0.4 eV (about half their size), and a large molecule's typical ones by far more."], "members": [{"member": "P=O", "note": "M and X stay bonded.", "r²SCAN+rVV10": -0.03, "r²SCAN": 0.26, "rev-vdW-DF2": 0.0, "PBE0-D3(BJ)": 0.04}, {"member": "P–O", "r²SCAN+rVV10": -0.55, "r²SCAN": -0.31, "rev-vdW-DF2": -0.4, "PBE0-D3(BJ)": -0.56}, {"member": "Si–O", "r²SCAN+rVV10": -0.31, "r²SCAN": -0.06, "rev-vdW-DF2": -0.3, "PBE0-D3(BJ)": -0.28}], "agreement": {"margin": 0.1, "all methods": {"on_each_member's_sign": {"agree": 1, "disagree": 0, "too_close_to_tell": 2}, "on_each_pair's_order": {"agree": 2, "disagree": 0, "too_close_to_tell": 1}}, "r²SCAN against r²SCAN+rVV10": {"on_each_member's_sign": {"agree": 1, "disagree": 0, "too_close_to_tell": 2}, "on_each_pair's_order": {"agree": 3, "disagree": 0}, "mean_difference": 0.26, "mean_absolute_difference_as_percent_of_the_mean_size": 87.6, "mean_absolute_difference_in_changes_between_members_as_percent_of_their_mean_size": 9.6}, "rev-vdW-DF2 against r²SCAN+rVV10": {"on_each_member's_sign": {"agree": 2, "disagree": 0, "too_close_to_tell": 1}, "on_each_pair's_order": {"agree": 2, "disagree": 0, "too_close_to_tell": 1}, "mean_difference": 0.0633, "mean_absolute_difference_as_percent_of_the_mean_size": 21.3, "mean_absolute_difference_in_changes_between_members_as_percent_of_their_mean_size": 26.9}, "PBE0-D3(BJ) against r²SCAN+rVV10": {"on_each_member's_sign": {"agree": 2, "disagree": 0, "too_close_to_tell": 1}, "on_each_pair's_order": {"agree": 3, "disagree": 0}, "mean_difference": 0.03, "mean_absolute_difference_as_percent_of_the_mean_size": 12.4, "mean_absolute_difference_in_changes_between_members_as_percent_of_their_mean_size": 15.4}}}, {"quantity": "a typical top over the free gas, in eV", "methods_and_checks": ["Plane-wave PAW DFT in VASP 6.6.1, at Γ, in periodic amorphous cells with no surface, which a learned potential quenched or annealed and DFT relaxed. The learned potential PET-MAD searched the bonds, and r²SCAN+rVV10 repeated a few. The other methods are single points at its structures. A molecule H–Y splits across a bond M–X, to give M–Y and X–H. It reacts, with no second one to help it, and energies have no zero-point term. A top is a path's highest saddle, and its barrier counts from the lowest minimum found before it, inside the film. A lowest value is among the few bonds that DFT repeated, and a typical one is a mean over about three near the potential's median. Energies over the free gas include the strain of making room in a cell of fixed volume, which a surface would spare, and which can outweigh the bonds' own energies in a dense film or for a large molecule. At a metal, Y usually ends among several cations, of which M is only one and needn't be the nearest, so a film's different bonds can give much the same products. In a silicate X may have no second Si, so that the reaction there cuts no bridge between two Si. These reactions missed our thin check against measurements: the lowest energies of reaction were about 1.1 eV (530%) too low, the measured ones lay between our lowest and typical ones, and one of three orders was wrong. In small molecules all four functionals put such tops about 0.2 eV (15%) under CCSD(T)'s, so their agreement doesn't bound the error. A typical value is also unsure by about 0.2 eV (11 to 27%), from the choice of bonds. In films with a metal, a harder search moved values by up to 0.4 eV (about half their size), and a large molecule's typical ones by far more."], "members": [{"member": "P=O", "note": "It's over 3 bonds. M and X stay bonded at 3 of them. A doubt at one of them: The path's stretches weren't all joined by saddles' own descents, so it may have a further hump.", "r²SCAN+rVV10": 1.4, "r²SCAN": 1.65, "rev-vdW-DF2": 1.27, "PBE0-D3(BJ)": 1.45}, {"member": "P–O", "note": "It's over 3 bonds. A doubt at one of them: The path's stretches weren't all joined by saddles' own descents, so it may have a further hump. A doubt at one of them: The path's stretches weren't all joined by saddles' own descents, so it may have a further hump. A doubt at one of them: The path's stretches weren't all joined by saddles' own descents, so it may have a further hump.", "r²SCAN+rVV10": 1.34, "r²SCAN": 1.6, "rev-vdW-DF2": 1.28, "PBE0-D3(BJ)": 1.4}, {"member": "Si–O", "note": "It's over 3 bonds. M and X stay bonded at 2 of them. A doubt at one of them: The path's own end is only 0.19 eV under its top, so the way on to the products' lowest form may pass higher.", "r²SCAN+rVV10": 1.87, "r²SCAN": 2.14, "rev-vdW-DF2": 1.82, "PBE0-D3(BJ)": 1.9}], "agreement": {"margin": 0.1, "all methods": {"on_each_member's_sign": {"agree": 3, "disagree": 0}, "on_each_pair's_order": {"agree": 2, "disagree": 0, "too_close_to_tell": 1}}, "r²SCAN against r²SCAN+rVV10": {"on_each_member's_sign": {"agree": 3, "disagree": 0}, "on_each_pair's_order": {"agree": 2, "disagree": 0, "too_close_to_tell": 1}, "mean_difference": 0.26, "mean_absolute_difference_as_percent_of_the_mean_size": 16.9, "mean_absolute_difference_in_changes_between_members_as_percent_of_their_mean_size": 3.8}, "rev-vdW-DF2 against r²SCAN+rVV10": {"on_each_member's_sign": {"agree": 3, "disagree": 0}, "on_each_pair's_order": {"agree": 2, "disagree": 0, "too_close_to_tell": 1}, "mean_difference": -0.08, "mean_absolute_difference_as_percent_of_the_mean_size": 5.2, "mean_absolute_difference_in_changes_between_members_as_percent_of_their_mean_size": 15.1}, "PBE0-D3(BJ) against r²SCAN+rVV10": {"on_each_member's_sign": {"agree": 3, "disagree": 0}, "on_each_pair's_order": {"agree": 2, "disagree": 0, "too_close_to_tell": 1}, "mean_difference": 0.0467, "mean_absolute_difference_as_percent_of_the_mean_size": 3.0, "mean_absolute_difference_in_changes_between_members_as_percent_of_their_mean_size": 5.7}}}, {"quantity": "a typical barrier, in eV", "methods_and_checks": ["Plane-wave PAW DFT in VASP 6.6.1, at Γ, in periodic amorphous cells with no surface, which a learned potential quenched or annealed and DFT relaxed. The learned potential PET-MAD searched the bonds, and r²SCAN+rVV10 repeated a few. The other methods are single points at its structures. A molecule H–Y splits across a bond M–X, to give M–Y and X–H. It reacts, with no second one to help it, and energies have no zero-point term. A top is a path's highest saddle, and its barrier counts from the lowest minimum found before it, inside the film. A lowest value is among the few bonds that DFT repeated, and a typical one is a mean over about three near the potential's median. Energies over the free gas include the strain of making room in a cell of fixed volume, which a surface would spare, and which can outweigh the bonds' own energies in a dense film or for a large molecule. At a metal, Y usually ends among several cations, of which M is only one and needn't be the nearest, so a film's different bonds can give much the same products. In a silicate X may have no second Si, so that the reaction there cuts no bridge between two Si. These reactions missed our thin check against measurements: the lowest energies of reaction were about 1.1 eV (530%) too low, the measured ones lay between our lowest and typical ones, and one of three orders was wrong. In small molecules all four functionals put such tops about 0.2 eV (15%) under CCSD(T)'s, so their agreement doesn't bound the error. A typical value is also unsure by about 0.2 eV (11 to 27%), from the choice of bonds. In films with a metal, a harder search moved values by up to 0.4 eV (about half their size), and a large molecule's typical ones by far more."], "members": [{"member": "P=O", "note": "It's over 3 bonds. M and X stay bonded at 3 of them. A doubt at one of them: The path's stretches weren't all joined by saddles' own descents, so it may have a further hump.", "r²SCAN+rVV10": 1.79, "r²SCAN": 1.79, "rev-vdW-DF2": 1.54, "PBE0-D3(BJ)": 1.76}, {"member": "P–O", "note": "It's over 3 bonds. A doubt at one of them: The path's stretches weren't all joined by saddles' own descents, so it may have a further hump. A doubt at one of them: The path's stretches weren't all joined by saddles' own descents, so it may have a further hump. A doubt at one of them: The path's stretches weren't all joined by saddles' own descents, so it may have a further hump.", "r²SCAN+rVV10": 1.78, "r²SCAN": 1.79, "rev-vdW-DF2": 1.63, "PBE0-D3(BJ)": 1.8}, {"member": "Si–O", "note": "It's over 3 bonds. M and X stay bonded at 2 of them. A doubt at one of them: The path's own end is only 0.19 eV under its top, so the way on to the products' lowest form may pass higher.", "r²SCAN+rVV10": 2.52, "r²SCAN": 2.54, "rev-vdW-DF2": 2.4, "PBE0-D3(BJ)": 2.52}], "agreement": {"margin": 0.1, "all methods": {"on_each_member's_sign": {"agree": 3, "disagree": 0}, "on_each_pair's_order": {"agree": 2, "disagree": 0, "too_close_to_tell": 1}}, "r²SCAN against r²SCAN+rVV10": {"on_each_member's_sign": {"agree": 3, "disagree": 0}, "on_each_pair's_order": {"agree": 2, "disagree": 0, "too_close_to_tell": 1}, "mean_difference": 0.01, "mean_absolute_difference_as_percent_of_the_mean_size": 0.5, "mean_absolute_difference_in_changes_between_members_as_percent_of_their_mean_size": 2.7}, "rev-vdW-DF2 against r²SCAN+rVV10": {"on_each_member's_sign": {"agree": 3, "disagree": 0}, "on_each_pair's_order": {"agree": 2, "disagree": 0, "too_close_to_tell": 1}, "mean_difference": -0.173, "mean_absolute_difference_as_percent_of_the_mean_size": 8.5, "mean_absolute_difference_in_changes_between_members_as_percent_of_their_mean_size": 17.6}, "PBE0-D3(BJ) against r²SCAN+rVV10": {"on_each_member's_sign": {"agree": 3, "disagree": 0}, "on_each_pair's_order": {"agree": 2, "disagree": 0, "too_close_to_tell": 1}, "mean_difference": -0.00333, "mean_absolute_difference_as_percent_of_the_mean_size": 0.8, "mean_absolute_difference_in_changes_between_members_as_percent_of_their_mean_size": 6.8}}}, {"quantity": "a typical energy of reaction, in eV", "methods_and_checks": ["Plane-wave PAW DFT in VASP 6.6.1, at Γ, in periodic amorphous cells with no surface, which a learned potential quenched or annealed and DFT relaxed. The learned potential PET-MAD searched the bonds, and r²SCAN+rVV10 repeated a few. The other methods are single points at its structures. A molecule H–Y splits across a bond M–X, to give M–Y and X–H. It reacts, with no second one to help it, and energies have no zero-point term. A top is a path's highest saddle, and its barrier counts from the lowest minimum found before it, inside the film. A lowest value is among the few bonds that DFT repeated, and a typical one is a mean over about three near the potential's median. Energies over the free gas include the strain of making room in a cell of fixed volume, which a surface would spare, and which can outweigh the bonds' own energies in a dense film or for a large molecule. At a metal, Y usually ends among several cations, of which M is only one and needn't be the nearest, so a film's different bonds can give much the same products. In a silicate X may have no second Si, so that the reaction there cuts no bridge between two Si. These reactions missed our thin check against measurements: the lowest energies of reaction were about 1.1 eV (530%) too low, the measured ones lay between our lowest and typical ones, and one of three orders was wrong. In small molecules all four functionals put such tops about 0.2 eV (15%) under CCSD(T)'s, so their agreement doesn't bound the error. A typical value is also unsure by about 0.2 eV (11 to 27%), from the choice of bonds. In films with a metal, a harder search moved values by up to 0.4 eV (about half their size), and a large molecule's typical ones by far more."], "members": [{"member": "P=O", "note": "It's over 3 bonds. M and X stay bonded at 3 of them.", "r²SCAN+rVV10": 0.56, "r²SCAN": 0.8, "rev-vdW-DF2": 0.56, "PBE0-D3(BJ)": 0.56}, {"member": "P–O", "note": "It's over 3 bonds.", "r²SCAN+rVV10": 0.11, "r²SCAN": 0.38, "rev-vdW-DF2": 0.18, "PBE0-D3(BJ)": 0.17}, {"member": "Si–O", "note": "It's over 3 bonds. M and X stay bonded at 2 of them.", "r²SCAN+rVV10": 0.8, "r²SCAN": 1.07, "rev-vdW-DF2": 0.79, "PBE0-D3(BJ)": 0.81}], "agreement": {"margin": 0.1, "all methods": {"on_each_member's_sign": {"agree": 3, "disagree": 0}, "on_each_pair's_order": {"agree": 3, "disagree": 0}}, "r²SCAN against r²SCAN+rVV10": {"on_each_member's_sign": {"agree": 3, "disagree": 0}, "on_each_pair's_order": {"agree": 3, "disagree": 0}, "mean_difference": 0.26, "mean_absolute_difference_as_percent_of_the_mean_size": 53.1, "mean_absolute_difference_in_changes_between_members_as_percent_of_their_mean_size": 4.3}, "rev-vdW-DF2 against r²SCAN+rVV10": {"on_each_member's_sign": {"agree": 3, "disagree": 0}, "on_each_pair's_order": {"agree": 3, "disagree": 0}, "mean_difference": 0.02, "mean_absolute_difference_as_percent_of_the_mean_size": 5.4, "mean_absolute_difference_in_changes_between_members_as_percent_of_their_mean_size": 11.6}, "PBE0-D3(BJ) against r²SCAN+rVV10": {"on_each_member's_sign": {"agree": 3, "disagree": 0}, "on_each_pair's_order": {"agree": 3, "disagree": 0}, "mean_difference": 0.0233, "mean_absolute_difference_as_percent_of_the_mean_size": 4.8, "mean_absolute_difference_in_changes_between_members_as_percent_of_their_mean_size": 8.7}}}]}